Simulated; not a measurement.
{"formula": "Pd3Al", "space_group": "P4/mbm", "property": "relaxed structure and formation energy", "method": {"name": "r²SCAN", "program": "dft", "known_error": "On alloys and other crystals with few anions or none in our tests, it missed measured formation enthalpies by 0.05 eV per atom and volumes by 1.5% on average. Its competing phases and elements may have used any of our builds. Put on one zero, their energies agreed within 0.13 meV per atom in nine of ten, but about one magnetic run in fifty ended in another state."}, "notes": ["A learned potential took the relaxation's first steps, and DFT finished it. No distortion of lower symmetry was looked for, except any that an order of spins or orbitals brings, so the crystal may be unstable against one.", "The hull is built from a list of measured and predicted phases of these elements, in the same method. Most of those were relaxed by a learned potential and then loosely by DFT, which in a few left the potential's cell as it was.", "In our tests the cohesive energies of 22 transition metals missed by 0.4 eV per atom on average, and a compound carries its elements' errors in proportion.", "The states at the Fermi level are averaged over about 0.1 eV.", "A label such as Pd1 counts that element's sites, in the structure's order.", "The formation energy is relative to fcc Pd (ferromagnetic in r²SCAN, unlike the real metal; the moments lower that metal by about 10 meV per Pd atom) and fcc Al."], "values": {"formation_energy_eV_per_atom": -0.639, "energy_above_hull_meV_per_atom": 12, "cohesive_energy_eV_per_atom": 4.61, "band_gap_eV": 0.0, "states_at_fermi_level_per_eV_per_atom": 0.37, "unenhanced_sommerfeld_coefficient_mJ_per_K2_per_mol_of_atoms": 0.88, "density_g_per_cm3": 9.86, "volume_Å3_per_atom": 14.57, "magnetic_order": "none", "dimensions_of_bonding": 3, "is_polar": false, "nearest_neighbours_Å": {"Pd–Al": 2.51}, "neighbours": {"Pd1": "4 Al at 2.68 Å and 8 Pd at 2.81 Å [cuboctahedron]", "Pd2": "4 Al (2 at 2.51 and 2 at 3.08 Å) and 9 Pd (4 at 2.75, 4 at 2.81 and 1 at 2.95 Å)", "Al": "12 Pd (4 at 2.51, 4 at 2.68 and 4 at 3.08 Å)"}, "shortest_distances_of_other_pairs_Å": {"Al–Al": 3.79}, "lowest_mixture_of_other_formulas": [{"formula": "Pd13Al5", "space_group": "C2/m", "share_of_atoms": 0.75, "formation_energy_eV_per_atom": -0.714, "structure_is_by_analogy": true}, {"formula": "Pd5Al", "space_group": "Pnma", "share_of_atoms": 0.25, "formation_energy_eV_per_atom": -0.463, "structure_is_from": "the Materials Project"}], "energy_above_that_mixture_meV_per_atom": 12}, "structure": {"cell": {"a": 5.36, "c": 4.057}, "sites": [["Pd", "2a", 0, 0, 0], ["Pd", "4h", 0.1946, 0.6946, 0.5], ["Al", "2d", 0, 0.5, 0]], "relaxed_in": "r²SCAN", "before_relaxation": {"source": "a guess, made by putting other elements into another crystal's structure, and relaxing or resizing it with learned potentials", "space_group": "P4/mbm", "cell": {"a": 5.376, "c": 4.038}, "sites": [["Pd", "2a", 0, 0, 0], ["Pd", "4h", 0.1986, 0.6986, 0.5], ["Al", "2d", 0, 0.5, 0]]}}, "notes_on_the_results": {"notes": ["Another structure of this formula, one built by analogy with a form of Pt₃Al, in space group I4/mcm, is level with the crystal, and has nearly the same volume.", "The relaxed crystal is itself among the listed phases, one built by analogy with a form of Pt₃Al.", "No lower state came from starting with parallel spins."]}, "run_times": {"relaxation_and_ground_state": ["The learned potential PET-MAD, first guess at the structure, which DFT may not use (8 atoms): 11 s on 4 vCPUs (AMD EPYC).", "r²SCAN single point, 5 runs (8 atoms): from 7 s (300 k-points, light settings) to 15 s (768 k-points) on 4 vCPUs (Intel Xeon), summing to 55 s.", "r²SCAN relaxation (8 atoms, 300 k-points, 6 steps): 19 s on 4 vCPUs (Intel Xeon).", "r²SCAN single point with band energies (8 atoms, 360 k-points, bands at 194 k-points): 23 s on 4 vCPUs (Intel Xeon).", "Together these used 7.2 vCPU-minutes."]}}